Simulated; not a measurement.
{"formula": "Cs2NaCdF6", "space_group": "Fm-3m", "property": "band gap", "method": {"name": "HSE06, without phonons or spin–orbit coupling", "program": "The DFT code, with its own PAW data", "known_error": "We have no test on such magnets, and in our tests on 44 magnetic insulators of 3d metals HSE06 missed the measured gap by 0.7 eV on average."}, "notes": ["The remaining notes are on the crystal's structure and ground state.", "Without a U, r²SCAN can turn an insulating oxide or halide with moments into a metal.", "r²SCAN can give a metal moments that are too large, or that the real one lacks, and can choose the wrong order."], "caution": "The crystal's structure or ground state is in some doubt; see the notes after the results.", "structure": {"cell": {"a": 8.916}, "sites": [["Cs", "8c", 0.25, 0.25, 0.25], ["Na", "4a", 0, 0, 0], ["Cd", "4b", 0.5, 0.5, 0.5], ["F", "24e", 0.2591, 0, 0]], "relaxed_in": "r²SCAN", "starting_structure": "a calculated one from the Alexandria database"}, "values": {"band_gap_eV": 0.49, "gap_type": null, "least_direct_gap_eV": null, "sizes_of_the_largest_moments_within_atomic_spheres_μB": {"Cd": 0.2, "F": 0.14}}, "ground_state": {"method": "r²SCAN", "program": "dft", "energy_above_hull_meV_per_atom": 4, "band_gap_eV": 0.0, "magnetic_order": "ferromagnetic"}, "notes_on_the_results": {"notes": ["By itself the majority spin has a gap of 8.22 eV, and the minority spin one of 0.49.", "The band edges were sought over the whole zone, but the least direct gap wasn't.", "HSE06's state is the lowest that the DFT code found in a search among other orbitals, spin states and valences, in the ground state's cell and magnetic order.", "It lies 9.2 meV per atom below the state that HSE06 reaches without a search, which has no gap.", "Its orbitals appear to be complex ones, which carry currents even without spin–orbit coupling, since the DFT code gave up the symmetry between k and −k for them.", "Exact exchange can favour those in a structure that is held symmetric, whereas a distortion might favour real orbitals, with another gap.", "The search can miss a lower state, and doesn't try orders of the charges or orbitals that need a larger cell.", "The gap is from a k-mesh of 125 points, and changes by under 1% on one of 343.", "The remaining notes are on the crystal's structure and ground state.", "The Cd ions lie on a symmetry axis and, by a rough count from the net moment, may have their d level partly filled. Uniform strains that split it led to no clearly lower state, but no run started from a Jahn–Teller distortion that alternates from ion to ion. So r²SCAN could have missed a gap that needs such a distortion, or an order of the orbitals or charges."]}, "run_times": {"this_property": ["HSE06 single point (10 atoms, 5×5×5 k-mesh, spin-polarised): 47 s on 16 vCPUs (Intel Xeon).", "HSE06 search for a lower state of the electrons (10 atoms, 5×5×5 k-mesh, spin-polarised): 34 min on 16 vCPUs (Intel Xeon).", "HSE06 single point with a search for the band edges (10 atoms, 5×5×5 k-mesh, spin-polarised): 6.2 min on 16 vCPUs (Intel Xeon).", "HSE06 single point with a search for the band edges, on a denser k-mesh (10 atoms, 7×7×7 k-mesh, spin-polarised): 7.0 min on 16 vCPUs (Intel Xeon).", "Together these used 13 vCPU-hours."]}}